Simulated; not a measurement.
{"formula": "La8Bi5Sb", "space_group": "I-4", "property": "Mössbauer parameters", "of": {"nucleus": "121Sb"}, "method": {"name": "r²SCAN+rVV10", "program": "dft", "known_error": "These runs use the DFT code's usual PAW data, as the ground state did."}, "notes": ["The parameters are for atoms at rest. Velocities are for the γ ray of 37.13 keV. The coupling is eQVzz, for the ground level's tabulated quadrupole moment Q of −543 mb (Stone, IAEA, INDC(NDS)-0833, 2021).", "The hyperfine field rests on the calculated magnetic order, leaves out its orbital and dipolar parts, and isn't given as a value. At Sb in Pd₂MnSb it was 15% too large (Phys. Rev. C 13, OSTI 7362589).", "Spin–orbit coupling is left out, which can move the gradients at and beside Bi and Sb. In our tests it moved some heavy elements' by next to nothing, and Bi's in Bi₂Se₃ by over half.", "The gradients are those of the magnetic state, whose order, uneven filling of the orbitals or slight distortion can give a site a gradient or an asymmetry that the structure's symmetry forbids."], "caution": "The crystal's structure or ground state is in some doubt; see the notes after the results.", "values": {"sites": {"Sb": {"isomer_shift_mm_per_s": 1.28, "quadrupole_coupling_mm_per_s": -3.5, "Vzz_1e21_V_per_m2": 7.98, "asymmetry": 0, "Vzz_axis": "along c", "contact_hyperfine_field_T": null}}}, "structure": {"cell": {"a": 9.824, "c": 9.844}, "sites": [["La", "8g", 0.0696, 0.3217, 0.9476], ["La", "8g", 0.0712, 0.1838, 0.3031], ["Bi", "2a", 0, 0, 0], ["Bi", "8g", 0.1231, 0.2487, 0.6259], ["Sb", "2c", 0, 0.5, 0.25]], "relaxed_in": "r²SCAN+rVV10", "starting_structure": "a calculated one from the Alexandria database"}, "ground_state": {"method": "r²SCAN+rVV10", "program": "dft", "energy_above_hull_meV_per_atom": 17, "magnetic_order": "ferromagnetic"}, "notes_on_the_results": {"notes": ["At Sb the calculation gives a contact hyperfine field of −5.8 T, counted as positive along the crystal's net spin moment.", "By Löwdin's projections in the DFT code, Sb's valence shell holds 1.52 s and 3.80 p electrons, of which the p orbital along the axis of Vzz holds 1.26 electrons, and the two across it 1.27 each on average. These counts move charge from anions to cations, so they compare only between sites with like neighbours, and to about 0.03 electron. In our tests an imbalance of under 0.2 electron followed the gradient poorly. In a few test crystals an s electron was worth about −19 mm/s of shift, and a p electron +1.", "The isomer shift is against InSb, from the density at the nucleus by a straight line that is fitted to the measured shifts of 16 sites. How well it ranks similar crystals hasn't been tested.", "The remaining notes are on the crystal's structure and ground state.", "DFT often gives a metal weak moments that the real one lacks, so this one's may not be real."]}, "run_times": {"this_property": ["r²SCAN+rVV10 single point with electric field gradients (14 atoms, 500 k-points, spin-polarised): 3.9 min on 16 vCPUs (Intel Xeon).", "r²SCAN+rVV10 single point with electric field gradients on a coarser k-mesh as a check (14 atoms, 192 k-points, spin-polarised): 5.6 min on 4 vCPUs (Intel Xeon).", "r²SCAN+rVV10 single point, 2 runs (14 atoms, 192 k-points, spin-polarised): 1.9 to 2.3 min each on 16 vCPUs (AMD EPYC).", "Together these used 2.5 vCPU-hours."]}}